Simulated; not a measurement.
{"material": "amorphous Zn₅₈In₂₃Sn₁₉ oxide", "nominal_atomic_percent": {"In": 9.98, "O": 56.62, "Sn": 8.24, "Zn": 25.16}, "how_its_cells_were_made": "The learned potential PET-MAD-S 1.6 cooled 6 melts of about 100 atoms (starting temperature 3300 to 3600 K) at 73 to 78 K/ps, with its pressure corrected to DFT's, to 45% of their starting temperature, and then to 300 K in a few ps. VASP, in r²SCAN+rVV10 without spin, then relaxed each glass's atoms and volume at 0 K. Springs kept the hot anions from pairing. So fast a quench leaves more disorder than a real glass has, and the composition may really crystallise or unmix.", "cell": "Number 6 of 6. One cell's values scatter about the glass's.", "atoms_in_the_cell": {"In": 10, "O": 56, "Sn": 8, "Zn": 25}, "structure": {"method": "A learned potential's quench, last relaxed in r²SCAN+rVV10 by our DFT code.", "cubic_cell_side_angstrom": 10.677, "positions_angstrom": {"In": [[3.4, 7.93, 1.18], [8.27, 9.48, 4.69], [6.48, 6.68, 1.96], [0.38, 10.06, 7.31], [8.37, 3.96, 6.6], [0.76, 5.0, 5.74], [0.48, 2.47, 7.78], [6.15, 7.35, 6.85], [0.36, 1.78, 4.44], [2.38, 7.63, 7.23]], "O": [[6.88, 2.38, 2.85], [8.89, 2.35, 8.04], [9.99, 9.98, 0.85], [9.24, 1.87, 0.36], [1.18, 3.32, 9.59], [10.3, 3.24, 5.84], [2.09, 3.55, 6.86], [2.59, 8.56, 5.1], [7.91, 4.96, 1.92], [2.62, 6.63, 2.77], [2.98, 5.94, 0.26], [1.79, 0.33, 3.39], [5.39, 6.69, 5.1], [6.76, 4.87, 7.67], [7.54, 8.06, 0.59], [7.46, 7.44, 8.56], [7.77, 10.5, 9.04], [6.59, 10.53, 5.43], [4.79, 7.95, 10.2], [0.48, 0.67, 8.95], [5.86, 1.44, 7.98], [4.97, 8.21, 2.52], [1.22, 0.9, 6.11], [2.16, 2.95, 3.85], [3.67, 1.08, 9.41], [2.53, 6.01, 5.85], [7.89, 7.63, 3.27], [2.57, 9.63, 7.92], [10.3, 7.21, 1.2], [10.0, 8.82, 8.89], [10.15, 9.2, 3.58], [5.26, 5.1, 2.64], [6.08, 5.59, 0.04], [4.62, 0.75, 3.14], [1.71, 1.33, 0.96], [1.92, 9.18, 0.5], [4.03, 0.84, 5.9], [0.34, 8.13, 6.48], [3.8, 3.15, 1.21], [4.91, 3.27, 5.09], [9.21, 10.51, 6.33], [7.46, 2.23, 5.77], [6.53, 2.95, 10.29], [10.66, 6.23, 4.21], [8.17, 7.76, 6.02], [4.1, 4.16, 8.87], [9.78, 2.32, 2.97], [5.74, 10.32, 0.34], [1.22, 6.79, 8.88], [5.59, 9.28, 7.86], [7.77, 4.8, 4.76], [9.2, 4.91, 9.72], [9.77, 5.58, 6.99], [7.73, 10.23, 2.68], [0.57, 4.62, 1.19], [4.28, 6.65, 7.77]], "Sn": [[9.44, 7.41, 7.62], [7.66, 0.79, 7.19], [5.94, 1.62, 4.54], [6.55, 8.97, 9.74], [4.48, 6.02, 9.66], [3.0, 1.77, 2.45], [4.27, 0.1, 7.73], [8.99, 8.65, 1.9]], "Zn": [[3.43, 4.95, 1.98], [3.77, 7.24, 4.26], [3.14, 2.62, 5.56], [7.49, 5.64, 9.39], [0.87, 10.29, 1.89], [3.52, 4.86, 7.08], [3.04, 2.9, 10.02], [0.51, 8.06, 10.27], [0.27, 2.72, 0.79], [0.79, 6.06, 2.45], [2.7, 10.43, 5.01], [8.41, 3.66, 3.32], [5.79, 4.89, 4.53], [8.46, 3.11, 9.84], [8.72, 6.43, 4.53], [2.08, 0.08, 9.99], [6.19, 3.77, 1.4], [9.42, 5.41, 0.88], [8.39, 1.26, 2.0], [1.13, 5.22, 9.98], [5.83, 3.36, 8.4], [5.76, 1.27, 10.17], [0.75, 8.09, 4.53], [5.78, 9.98, 2.26], [9.47, 0.22, 9.91]]}}, "density": {"method": "The volume that VASP's r²SCAN+rVV10 gave after the learned potential's quench.", "known_error": "It was 4% from the measured density (root mean square) in 45 oxide glasses and dense films.", "g_per_cm3": 6.31}, "thermal_conductivity": {"method": "Calculated by the harmonic theory of Allen and Feldman, in r²SCAN+rVV10 without spin, by our plane-wave PAW DFT code. That relaxed the cell's atoms again at its volume, to 0.003 eV/Å, and found its force constants by perturbation theory, at 500 eV and Γ. They were interpolated to 4×4×4 wavevectors, with the long-ranged forces of the Born charges. A mode's diffusivity sums its couplings to the others by the heat flux, and we gave that sum's delta function a Gaussian's standard deviation of 1 meV, which is four spacings of the lower half of the modes. The modes have Bose–Einstein statistics, and the structure is frozen at every temperature. Anharmonicity, the long free paths of sound waves, any electrons' heat and a film's interfaces are left out.", "known_error": "It usually reads low, and it failed its check on films. For about 55 bulk oxide glasses at room temperature, it gave a median 0.8 of the measured value, and 0.65 to 1.1 for eight in ten. About a quarter of those were measured as diffusivities, which we multiplied by our own heat capacities. For 19 oxide and nitride films the median was 0.8 too, but that range was 0.5 to 1.6, and it predicted the changes between one laboratory's films no better than assuming none. In–Zn and In–Ga–Zn oxides read 0.45 to 0.75, and no oxide of Hf or Zr could be checked. Other temperatures are nearly unchecked, and the cold values can be much lower still, as Si₃N₄'s was at 100 K.", "at_300_k_w_per_m_k": 0.791, "along_x_y_and_z_at_300_k_w_per_m_k": [0.774, 0.848, 0.751], "by_temperature_w_per_m_k": {"100 K": 0.458, "150 K": 0.593, "200 K": 0.685, "250 K": 0.748, "300 K": 0.791, "400 K": 0.842, "500 K": 0.87, "600 K": 0.886}}, "dielectric_response": {"method": "Perturbation theory in r²SCAN+rVV10 by our DFT code, on a shifted 2×2×2 mesh, with the ions' part from the harmonic modes at Γ. One soft mode can dominate that part in a cell.", "known_error": "These weren't themselves checked against measurements. In 356 oxide cells both constants were a median 2% above those of a method in VASP, whose static constant erred by about 25% against measured oxides. That one was 1.6 to 1.8 times too high for five of nine films with much La or Zr, and only 0.4 to 0.6 of the four highest measured constants, those of Nb₂O₅, SrTa₂O₆, LaLuO₃ and a bismuth borate.", "electronic_dielectric_constant": 4.46, "static_dielectric_constant": 18.2, "mean_born_charges_e": {"In": 3.24, "O": -2.1, "Sn": 3.92, "Zn": 2.15}}, "run_times": ["r²SCAN+rVV10 relaxation, perturbation theory with a field and Allen–Feldman sums in our DFT code (99 atoms): 683 s on 16 vCPUs (AMD EPYC)."]}